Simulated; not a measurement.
{"formula": "CuMg7O8", "space_group": "P4/mmm", "property": "surface energy and work function", "of": {"face": "(1 0 0)", "terminations": ["Mg4O4, with CuMg3O4 at 2.11 Å beneath it as cut", "CuMg3O4, with Mg4O4 at 2.11 Å beneath it as cut"]}, "method": {"name": "r²SCAN on a slab", "program": "dft", "known_error": "In our r²SCAN tests on four faces of Fe and Ni, work functions were 0.25 to 1.0 eV too low, and Fe's mean surface energy matched measurement; other magnets' are untested."}, "notes": ["The slab was started in the crystal's magnetic order, and no other was tried at the face.", "The surface stress is rough: in our test on one face of a metal, it went from 0.8 to 1.9 N/m with the mesh and the thickness.", "The moments are sizes, for each element's outermost atoms, however deep those lie. Each is within a sphere whose radius is about 0.4 of its atom's shortest bond, so a change in that bond at the face changes the value by that alone.", "The cut breaks 19.8 Mg–O (2.11 Å) and 2.8 Cu–O (2.11 Å) bonds per nm², for the two new faces together.", "The slab's two sides differ, so its energy and stress are their means, and any pair of numbers is in the order of the terminations.", "The slab is bare and stoichiometric. A learned potential (PET-OMat) chose its cut and starting positions, from which r²SCAN relaxed it, with its middle held. A reconstruction may have been missed, and no other thickness was tried.", "The remaining notes are on the crystal's structure and ground state.", "Without a U, r²SCAN can turn an insulating oxide or halide with moments into a metal.", "r²SCAN can give a metal moments that are too large, or that the real one lacks, and can choose the wrong order."], "caution": "The crystal's structure or ground state is in some doubt; see the notes after the results.", "values": {"mean_surface_energy_J_per_m2": 1.02, "work_function_eV": [3.62, 3.82], "mean_tensile_surface_stress_averaged_over_directions_N_per_m": 4.0, "outer_atoms_move_out_from_slab_middle_A": [{"Mg": -0.01, "O": {"least": 0.01, "greatest": 0.16}}, {"Cu": 0.1, "Mg": -0.02, "O": 0.02}], "moment_within_spheres_of_topmost_atoms_μB": [{"Cu": 0.63}, {"Cu": 0.58}], "their_moment_within_spheres_in_the_crystal_μB": [{"Cu": 0.65}, {"Cu": 0.65}]}, "structure": {"cell": {"a": 4.211, "c": 8.382}, "sites": [["Cu", "1a", 0, 0, 0], ["Mg", "1b", 0, 0, 0.5], ["Mg", "1c", 0.5, 0.5, 0], ["Mg", "1d", 0.5, 0.5, 0.5], ["Mg", "4i", 0, 0.5, 0.248], ["O", "2e", 0, 0.5, 0.5], ["O", "2f", 0, 0.5, 0], ["O", "2g", 0, 0, 0.2507], ["O", "2h", 0.5, 0.5, 0.2492]], "relaxed_in": "r²SCAN", "starting_structure": "a calculated one, made by putting other elements into a structure from the Materials Project or the Crystallography Open Database and relaxing it with the learned potential PET-OMat", "slab": {"atoms": 48, "thickness_A": 12.6, "surface_cell": {"a": 4.21, "b": 8.38, "gamma": 90.0}}}, "ground_state": {"method": "r²SCAN", "program": "dft", "energy_above_hull_meV_per_atom": 22, "magnetic_order": "ferromagnetic", "kind_of_order_is_decided_in_this_method": false}, "notes_on_the_results": {"notes": ["The remaining notes are on the crystal's structure and ground state.", "The magnetic order is undecided, since the lowest states are too close to rank with confidence.", "The Cu ions lie on a symmetry axis and, by a rough count from the net moment, may have their d level partly filled, and no run started from a Jahn–Teller distortion that alternates from ion to ion. So r²SCAN could have missed a gap that needs such a distortion, or an order of the orbitals or charges.", "The ground state's Fermi level lies about 1.2 eV below a gap of about 1.9 eV, with 1 hole between them for every 16 atoms."]}, "run_times": {"this_property": ["The learned potential PET-OMat, first guess at the structure, which DFT may not use (16 atoms): 9 s on 4 vCPUs (AMD EPYC).", "The learned potential PET-OMat, screening and relaxations of candidate slabs, 3 runs (at most 96 atoms): from 27 s (1 face) to 88 s (12 faces) on 16 vCPUs (Intel Xeon), summing to 2.4 min.", "r²SCAN relaxation in a fixed cell, 4 runs (spin-polarised, cell with vacuum): from 33 s (32 atoms, 81 k-points, 4 steps) to 2.6 min (48 atoms, 36 k-points, 5 steps) on 16 vCPUs (AMD EPYC), summing to 6.7 min.", "r²SCAN single point, 7 runs (spin-polarised): from 26 s (16 atoms, 1,352 k-points) to 3.7 min (48 atoms, 78 k-points, cell with vacuum) on 16 vCPUs (AMD EPYC), summing to 11 min.", "Together these used 5.3 vCPU-hours.", "These runs were for 4 cuts of its faces together."]}}